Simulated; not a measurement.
{"formula": "Na3MoF6", "space_group": "P2_1/c", "property": "electric field gradients and quadrupole couplings", "method": {"name": "r²SCAN+U (U = 2.7 eV on Mo)", "program": "dft", "known_error": "In our tests on 74 crystals, none a known magnet or with a U, 83 quadrupole couplings lay typically 10% from the measured ones, but small ones can be far off, and in four salts with nearly degenerate d orbitals Fe's Mössbauer splittings were mostly 1.6 to 3 times too large."}, "notes": ["The gradients are for atoms at rest. Vzz is the tensor's principal value of largest size. A coupling is the size of eQVzz/h, for the isotope's tabulated quadrupole moment Q (Stone, IAEA, INDC(NDS)-0833, 2021). A site's number counts its element's sites in the structure's order.", "The gradients are those of the magnetic state, whose order, uneven filling of the orbitals or slight distortion can give a site a gradient or an asymmetry that the structure's symmetry forbids. Where it makes a site's atoms differ, the largest is given. An NQR line leaves out the hyperfine field of that order, which would split it.", "The remaining notes are on the crystal's structure and ground state.", "The gap in r²SCAN+U may be too narrow, but a U on Mo or W can also open a gap in a crystal that is really a metal.", "r²SCAN+U can choose the wrong magnetic order, or give one to a crystal that really has none."], "caution": "Some of these results are doubtful; see the notes after them.", "structure": {"cell": {"a": 5.575, "b": 5.822, "c": 9.706, "beta": 123.6}, "sites": [["Na", "2a", 0, 0, 0], ["Na", "4e", 0.2198, 0.061, 0.7396], ["Mo", "2d", 0.5, 0, 0.5], ["F", "4e", 0.1386, 0.1807, 0.4422], ["F", "4e", 0.2421, 0.7101, 0.4181], ["F", "4e", 0.3978, 0.0721, 0.2645]], "relaxed_in": "r²SCAN+U (U = 2.7 eV on Mo)", "starting_structure": "a calculated one from the Alexandria database"}, "values": {"sites": {"Na1": {"Vzz_1e21_V_per_m2": -0.67, "asymmetry": 0.88, "Vzz_axis": "at 14° to its shortest bond (to F)", "isotope": "23Na", "quadrupole_coupling_size_MHz": 1.68, "highest_NQR_line_MHz": 0.944}, "Na2": {"Vzz_1e21_V_per_m2": -0.9, "asymmetry": 0.72, "Vzz_axis": "towards a neighbouring F", "isotope": "23Na", "quadrupole_coupling_size_MHz": 2.25, "highest_NQR_line_MHz": 1.22}, "Mo": {"Vzz_1e21_V_per_m2": -1.25, "asymmetry": 0.77, "isotope": "95Mo", "quadrupole_coupling_size_MHz": 0.666, "highest_NQR_line_MHz": 0.183}, "F1": {"Vzz_1e21_V_per_m2": 6.71, "asymmetry": 0.14}, "F2": {"Vzz_1e21_V_per_m2": 7.02, "asymmetry": 0.15}, "F3": {"Vzz_1e21_V_per_m2": 6.71, "asymmetry": 0.18}}}, "ground_state": {"method": "r²SCAN+U", "program": "dft", "energy_above_hull_meV_per_atom": 0, "magnetic_order": "ferromagnetic", "kind_of_order_is_decided_in_this_method": false}, "notes_on_the_results": {"notes": ["Where the asymmetry is near 1, Vzz's sign and axis say little.", "The remaining notes are on the crystal's structure and ground state.", "Learned potentials relaxed some other structures of this formula and put them higher, and DFT didn't calculate them, so one may still be lower.", "The magnetic order is undecided, since the lowest states are too close to rank with confidence.", "The gap depends on the order: in r²SCAN+U and on the same k-points, another state, with opposed spins and no net moment, has a gap that is 0.15 eV wider."]}, "run_times": {"this_property": ["r²SCAN+U single point with electric field gradients (20 atoms, 160 k-points, spin-polarised): 26 s on 16 vCPUs (AMD EPYC)."]}}